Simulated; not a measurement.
{"formula": "NdBO3", "space_group": "P-1", "property": "infrared spectrum", "method": {"name": "r²SCAN, from the harmonic vibrations at Γ and the Born charges", "program": "our DFT code", "known_error": "In our tests of r²SCAN on 200 measured infrared and Raman lines of 41 crystals, half of the frequencies were within 1.6% and nine in ten within 7%, soft ones worst, but no intensity was compared with a measurement; none of those tests used our PAW files with 4f in the core."}, "notes": ["By symmetry, the optical modes are 30Ag, seen in Raman spectra alone; and 27Au, seen in infrared spectra alone.", "Only a few kinds of bond are examined in naming a mode's motion, so it may also stretch others.", "The lines are at their harmonic, transverse frequencies. Stability away from Γ wasn't calculated. Intensities are areas, averaged over directions and for a mole of the formula as it's written. A relative one has the largest as 100, and is null where symmetry forbids the line. Only the main shares of the kinetic energy are given.", "The remaining notes are on the crystal's structure and ground state.", "A real form can lie above another if it is made at high pressure or temperature. DFT can also misrank two forms, as r²SCAN puts rutile above anatase, and hcp Co above bcc.", "Nd is calculated as trivalent, with its 4f electrons held in the core, so their moment and levels are left out. Its PAW file is pslibrary's, regenerated with an added f projector that was set by agreement with VASP.", "The gap in r²SCAN is usually too narrow, but the 4f levels that are left out, above all Pr's and Tb's, can really lie inside a wide gap, and make the real one narrower still."], "structure": {"cell": {"a": 6.313, "b": 6.576, "c": 6.576, "alpha": 93.77, "beta": 107.98, "gamma": 107.18}, "sites": [["Nd", "2i", 0.0627, 0.3475, 0.2711], ["Nd", "2i", 0.4365, 0.215, 0.8093], ["B", "2i", 0.0233, 0.7864, 0.2423], ["B", "2i", 0.4954, 0.2742, 0.2745], ["O", "2i", 0.0265, 0.0268, 0.767], ["O", "2i", 0.0877, 0.3601, 0.6469], ["O", "2i", 0.1481, 0.7171, 0.1301], ["O", "2i", 0.3753, 0.8308, 0.799], ["O", "2i", 0.3794, 0.3843, 0.1284], ["O", "2i", 0.4629, 0.2705, 0.4684]], "relaxed_in": "r²SCAN", "starting_structure": "a measured one from the Crystallography Open Database"}, "values": {"infrared_active_lines": 27, "strongest_line_cm-1": 1326, "its_intensity_km_per_mol": 1156, "total_intensity_km_per_mol": 4580, "highest_polar_longitudinal_frequency_cm-1": 1449, "lines": [{"frequency_cm-1": 76, "symmetry": "Ag", "relative_intensity": null, "raman_active": true, "kinetic_energy": "Nd 75%, O 22%"}, {"frequency_cm-1": 86, "symmetry": "Ag", "relative_intensity": null, "raman_active": true, "kinetic_energy": "Nd 86%"}, {"frequency_cm-1": 91, "symmetry": "Au", "relative_intensity": 4, "raman_active": false, "kinetic_energy": "O 64%, Nd 29%"}, {"frequency_cm-1": 107, "symmetry": "Ag", "relative_intensity": null, "raman_active": true, "kinetic_energy": "Nd 73%, O 22%"}, {"frequency_cm-1": 112, "symmetry": "Au", "relative_intensity": 0, "raman_active": false, "kinetic_energy": "Nd 71%, O 24%"}, {"frequency_cm-1": 119, "symmetry": "Ag", "relative_intensity": null, "raman_active": true, "kinetic_energy": "Nd 75%, O 19%"}, {"frequency_cm-1": 124, "symmetry": "Au", "relative_intensity": 2, "raman_active": false, "kinetic_energy": "Nd 75%, O 23%"}, {"frequency_cm-1": 147, "symmetry": "Au", "relative_intensity": 1, "raman_active": false, "kinetic_energy": "O 60%, Nd 37%"}, {"frequency_cm-1": 149, "symmetry": "Ag", "relative_intensity": null, "raman_active": true, "kinetic_energy": "Nd 67%, O 32%"}, {"frequency_cm-1": 156, "symmetry": "Ag", "relative_intensity": null, "raman_active": true, "kinetic_energy": "Nd 90%"}, {"frequency_cm-1": 166, "symmetry": "Au", "relative_intensity": 2, "raman_active": false, "kinetic_energy": "Nd 57%, O 42%"}, {"frequency_cm-1": 174, "symmetry": "Ag", "relative_intensity": null, "raman_active": true, "kinetic_energy": "Nd 64%, O 34%"}, {"frequency_cm-1": 192, "symmetry": "Au", "relative_intensity": 7, "raman_active": false, "kinetic_energy": "O 71%, Nd 24%"}, {"frequency_cm-1": 200, "symmetry": "Ag", "relative_intensity": null, "raman_active": true, "kinetic_energy": "O 87%"}, {"frequency_cm-1": 208, "symmetry": "Au", "relative_intensity": 13, "raman_active": false, "kinetic_energy": "O 75%, Nd 18%", "motion": "stretches Nd–O"}, {"frequency_cm-1": 224, "symmetry": "Au", "relative_intensity": 24, "raman_active": false, "kinetic_energy": "O 72%, Nd 20%", "motion": "stretches Nd–O"}, {"frequency_cm-1": 225, "symmetry": "Ag", "relative_intensity": null, "raman_active": true, "kinetic_energy": "O 85%", "motion": "stretches Nd–O"}, {"frequency_cm-1": 232, "symmetry": "Ag", "relative_intensity": null, "raman_active": true, "kinetic_energy": "O 84%", "motion": "turns BO₃ groups"}, {"frequency_cm-1": 248, "symmetry": "Ag", "relative_intensity": null, "raman_active": true, "kinetic_energy": "O 83%", "motion": "shifts BO₃ groups"}, {"frequency_cm-1": 269, "symmetry": "Ag", "relative_intensity": null, "raman_active": true, "kinetic_energy": "O 76%", "motion": "shifts BO₃ groups"}, {"frequency_cm-1": 270, "symmetry": "Au", "relative_intensity": 7, "raman_active": false, "kinetic_energy": "O 81%", "motion": "stretches Nd–O"}, {"frequency_cm-1": 279, "symmetry": "Ag", "relative_intensity": null, "raman_active": true, "kinetic_energy": "O 80%", "motion": "shifts BO₃ groups"}, {"frequency_cm-1": 281, "symmetry": "Au", "relative_intensity": 1, "raman_active": false, "kinetic_energy": "O 79%", "motion": "shifts BO₃ groups"}, {"frequency_cm-1": 287, "symmetry": "Au", "relative_intensity": 15, "raman_active": false, "kinetic_energy": "O 81%", "motion": "stretches Nd–O"}, {"frequency_cm-1": 292, "symmetry": "Ag", "relative_intensity": null, "raman_active": true, "kinetic_energy": "O 84%", "motion": "shifts BO₃ groups"}, {"frequency_cm-1": 297, "symmetry": "Au", "relative_intensity": 8, "raman_active": false, "kinetic_energy": "O 87%", "motion": "stretches Nd–O"}, {"frequency_cm-1": 316, "symmetry": "Ag", "relative_intensity": null, "raman_active": true, "kinetic_energy": "O 87%", "motion": "stretches Nd–O"}, {"frequency_cm-1": 317, "symmetry": "Au", "relative_intensity": 21, "raman_active": false, "kinetic_energy": "O 80%", "motion": "stretches Nd–O"}, {"frequency_cm-1": 328, "symmetry": "Ag", "relative_intensity": null, "raman_active": true, "kinetic_energy": "O 88%", "motion": "turns BO₃ groups"}, {"frequency_cm-1": 341, "symmetry": "Au", "relative_intensity": 5, "raman_active": false, "kinetic_energy": "O 96%", "motion": "turns BO₃ groups"}, {"frequency_cm-1": 357, "symmetry": "Au", "relative_intensity": 1, "raman_active": false, "kinetic_energy": "O 91%", "motion": "turns BO₃ groups"}, {"frequency_cm-1": 364, "symmetry": "Ag", "relative_intensity": null, "raman_active": true, "kinetic_energy": "O 94%", "motion": "turns BO₃ groups"}, {"frequency_cm-1": 391, "symmetry": "Ag", "relative_intensity": null, "raman_active": true, "kinetic_energy": "O 94%", "motion": "turns BO₃ groups"}, {"frequency_cm-1": 558, "symmetry": "Au", "relative_intensity": 1, "raman_active": false, "kinetic_energy": "O 90%", "motion": "bends BO₃ groups"}, {"frequency_cm-1": 571, "symmetry": "Ag", "relative_intensity": null, "raman_active": true, "kinetic_energy": "O 90%", "motion": "bends BO₃ groups"}, {"frequency_cm-1": 576, "symmetry": "Au", "relative_intensity": 0, "raman_active": false, "kinetic_energy": "O 90%", "motion": "bends BO₃ groups"}, {"frequency_cm-1": 581, "symmetry": "Ag", "relative_intensity": null, "raman_active": true, "kinetic_energy": "O 89%", "motion": "bends BO₃ groups"}, {"frequency_cm-1": 637, "symmetry": "Ag", "relative_intensity": null, "raman_active": true, "kinetic_energy": "O 90%", "motion": "bends BO₃ groups"}, {"frequency_cm-1": 651, "symmetry": "Au", "relative_intensity": 0, "raman_active": false, "kinetic_energy": "O 86%", "motion": "bends BO₃ groups"}, {"frequency_cm-1": 661, "symmetry": "Ag", "relative_intensity": null, "raman_active": true, "kinetic_energy": "O 91%", "motion": "bends BO₃ groups"}, {"frequency_cm-1": 665, "symmetry": "Au", "relative_intensity": 3, "raman_active": false, "kinetic_energy": "O 89%", "motion": "bends BO₃ groups"}, {"frequency_cm-1": 724, "symmetry": "Au", "relative_intensity": 16, "raman_active": false, "kinetic_energy": "B 80%, O 20%", "motion": "bends BO₃ groups"}, {"frequency_cm-1": 731, "symmetry": "Ag", "relative_intensity": null, "raman_active": true, "kinetic_energy": "B 76%, O 24%", "motion": "bends BO₃ groups"}, {"frequency_cm-1": 736, "symmetry": "Ag", "relative_intensity": null, "raman_active": true, "kinetic_energy": "B 75%, O 25%", "motion": "bends BO₃ groups"}, {"frequency_cm-1": 741, "symmetry": "Au", "relative_intensity": 4, "raman_active": false, "kinetic_energy": "B 72%, O 27%", "motion": "bends BO₃ groups"}, {"frequency_cm-1": 936, "symmetry": "Au", "relative_intensity": 0, "raman_active": false, "kinetic_energy": "O 98%", "motion": "stretches B–O symmetrically"}, {"frequency_cm-1": 941, "symmetry": "Ag", "relative_intensity": null, "raman_active": true, "kinetic_energy": "O 99%", "motion": "stretches B–O symmetrically"}, {"frequency_cm-1": 942, "symmetry": "Au", "relative_intensity": 1, "raman_active": false, "kinetic_energy": "O 97%", "motion": "stretches B–O symmetrically"}, {"frequency_cm-1": 946, "symmetry": "Ag", "relative_intensity": null, "raman_active": true, "kinetic_energy": "O 98%", "motion": "stretches B–O symmetrically"}, {"frequency_cm-1": 1171, "symmetry": "Au", "relative_intensity": 53, "raman_active": false, "kinetic_energy": "B 73%, O 27%", "motion": "stretches B–O antisymmetrically"}, {"frequency_cm-1": 1177, "symmetry": "Au", "relative_intensity": 65, "raman_active": false, "kinetic_energy": "B 74%, O 26%", "motion": "stretches B–O antisymmetrically"}, {"frequency_cm-1": 1186, "symmetry": "Ag", "relative_intensity": null, "raman_active": true, "kinetic_energy": "B 73%, O 27%", "motion": "stretches B–O antisymmetrically"}, {"frequency_cm-1": 1191, "symmetry": "Ag", "relative_intensity": null, "raman_active": true, "kinetic_energy": "B 73%, O 26%", "motion": "stretches B–O antisymmetrically"}, {"frequency_cm-1": 1319, "symmetry": "Au", "relative_intensity": 37, "raman_active": false, "kinetic_energy": "B 73%, O 27%", "motion": "stretches B–O antisymmetrically"}, {"frequency_cm-1": 1326, "symmetry": "Ag", "relative_intensity": null, "raman_active": true, "kinetic_energy": "B 75%, O 25%", "motion": "stretches B–O antisymmetrically"}, {"frequency_cm-1": 1326, "symmetry": "Au", "relative_intensity": 100, "raman_active": false, "kinetic_energy": "B 74%, O 26%", "motion": "stretches B–O antisymmetrically"}, {"frequency_cm-1": 1335, "symmetry": "Ag", "relative_intensity": null, "raman_active": true, "kinetic_energy": "B 74%, O 25%", "motion": "stretches B–O antisymmetrically"}]}, "ground_state": {"method": "r²SCAN", "program": "our DFT code", "energy_above_hull_meV_per_atom": 6, "magnetic_order_without_4f_moments": "none"}, "notes_on_the_results": {"notes": ["The Born charges, as means over directions and each element's atoms, are 3.98 for Nd, 2.21 for B and −2.07 for O. A line's dipole needn't follow from the mean Born charges, since their principal values run from 0.67 to 3.28 for B and from −3.34 to −1.05 for O.", "The remaining notes are on the crystal's structure and ground state.", "The crystal lies 6 meV per atom above another structure of this formula, a measured one (COD 7209470) in space group Pnma."]}, "run_times": {"this_property": ["Our DFT code, r²SCAN DFPT Γ-point phonons, permittivity and Born charges with their ground state (20 atoms, 48 k-points): 85 s on one H100 GPU."]}}